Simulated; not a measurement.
{"formula": "Ca5Zn4Ga", "space_group": "P4/mmm", "property": "Bader charges", "method": {"name": "r²SCAN, with Bader's analysis of the density", "program": "our DFT code", "known_error": "In our tests on over 100 crystals, our DFT code's and VASP's mean charges of an element differed by 0.01 e in the median, and by about 0.3 e at most, in perchlorates, where our DFT code's match a calculation with all the electrons."}, "notes": ["A Bader charge is not an oxidation state: in a salt it's usually smaller, and in an alloy it also counts how the atoms share the space.", "Our own script averages the atoms' charges, and gives any maximum of the density on a bond between two like atoms of a non-metal or metalloid to those atoms.", "Electrons between the atoms, as in an electride, count as an atom's unless the density has a maximum there."], "structure": {"cell": {"a": 3.655, "c": 18.264}, "sites": [["Ca", "1a", 0, 0, 0], ["Ca", "2g", 0, 0, 0.2004], ["Ca", "2g", 0, 0, 0.4011], ["Zn", "2h", 0.5, 0.5, 0.099], ["Zn", "2h", 0.5, 0.5, 0.3009], ["Ga", "1d", 0.5, 0.5, 0.5]], "relaxed_in": "r²SCAN", "starting_structure": "a calculated one, made by putting other elements into a structure from the Materials Project or the Crystallography Open Database and relaxing it with the learned potential PET-OMat"}, "values": {"mean_charges_e": {"Ca": 1.29, "Zn": -1.27, "Ga": -1.4}, "mean_basin_volumes_Å3": {"Ca": 15.3, "Zn": 33.2, "Ga": 34.5}}, "ground_state": {"method": "r²SCAN", "program": "our DFT code", "energy_above_hull_meV_per_atom": 41, "magnetic_order": "none"}, "run_times": {"this_property": ["Our DFT code, r²SCAN single point with Bader charges (10 atoms, 392 k-points): 22 s on 4 vCPUs (AMD EPYC)."]}}